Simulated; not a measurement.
{"title": "Selective deposition: binding and first reactions of MoO₂Cl₂ [dichlorodioxomolybdenum] on bare CoSi₂(111), ending in a Si–Co–Si trilayer", "notation": "A star marks what is bound to the surface.", "series": [{"series": "Selective deposition: MoO₂Cl₂ [dichlorodioxomolybdenum] on each surface", "what_changes": "the surface"}, {"series": "Selective deposition: each precursor on bare CoSi₂(111), ending in a Si–Co–Si trilayer", "what_changes": "the precursor"}], "method": {"slab": "The slab was cut from the bulk crystal, with 3 Si–Co–Si trilayers. The lowest is held at the bulk's places. For this record DFT relaxed all but the 27 held atoms of the slab's 81 (Co₂₇Si₅₄), in a periodic cell of 11.26 by 11.26 Å at 120° (1.10 nm²) that is 25 Å high.", "dft": "Plane-wave PAW DFT in our DFT code, with a cutoff of 540 eV (around which the plane waves fade out), a 3×3 mesh of k-points shifted from Γ by 0.5 and 0.5 of a step, Gaussian smearing of 0.2 eV and a dipole correction. Each gas is one molecule in a box, at the same cutoff. Structures were converged on r²SCAN+rVV10's own forces, to 0.03 eV/Å unless a doubt says otherwise, by our optimiser, in which a learned potential only chooses the next point. Each energy is then a single point with a search for lower electronic states, magnetic ones included. The values in optB88-vdW, rev-vdW-DF2 and RPBE are such single points on r²SCAN+rVV10's structures, and not those methods' own minima or saddles. RPBE has no dispersion term, so can put a state that dispersion binds, as it does a large adsorbed molecule, far too high.", "search_for_poses": "Poses of the whole molecule were proposed by the learned potential PET-MAD-S 1.6.0 and another learned potential, from 208 starts and by brief heating. DFT relaxed 7 of the lowest. The bound state is the lowest that stayed whole, of those and of the reactions' own starts, and a lower one may exist.", "search_for_reactions": "The sorts of reaction were chosen by rule, from the molecule's groups and the face's sites. Each was searched with the potential PET-MAD (PET-MAD-S 1.6, learned from r²SCAN without spin), with D3(BJ) added, from many docked starts at a few sites of each kind and from the lowest poses, by climbing from half-made bonds and by driving them. DFT followed the likeliest paths of the likeliest sorts, going by their tops and by how firmly their products are held. A product is its own path's, and a lower one may lie at another site. A saddle has a negative curvature in DFT, and was followed down on both sides. No barrier was searched for between the gas, the bound state and a path's own start. A lower path, or another reaction altogether, may exist.", "warnings": "The optimiser's points go through the program's interface for dynamics, which can warn of a trajectory's energy whenever the search jumps to an unrelated structure. A real change of electronic state at a given structure shows against its single point, and is then listed as a doubt.", "states": "All of these are r²SCAN+rVV10's, unless a key names another method. An atom's number is its place in the cell, and a bonded neighbour is any atom within about 1.3 times the sum of the covalent radii, which at a saddle can be a mere contact. Energies count from the surface before the step, with any arriving gas far away. An imaginary wavenumber is from DFT's curvature along a direction that the optimiser's model gave, so its size is a lower limit. Where a molecule has no bound empty level, its LUMO is a state of its box. The dipole is the whole cell's, and is positive where its positive end is on top. Lists of vibrations hold the other atoms still, and so can give a smaller imaginary one. Positions are those of the molecule and the atoms that hold it, with the vacuum along +z."}, "known_errors": ["This method's transition states missed our check against measurements: r²SCAN+rVV10 put 18 of 19, mostly of small molecules on silicon and metals, lower against the gas than experiments do, and was off by 0.38 eV on average (76% of their mean size, or 3.7 decades in a rate at 250 °C), and rev-vdW-DF2 by 0.30 eV (59%). A second check judged r²SCAN+rVV10's mean errors by pass marks that we fixed beforehand. Its measurements are mostly of small molecules, and its desorptions mostly of weakly bound ones, near 200 K. The 55 free-energy barriers to desorption from metals were 22% off, mostly too high, which passes, but is no better than guessing one value for all (rev-vdW-DF2 was 30% off, mostly too low, and misses). Without Au and Ag r²SCAN+rVV10's error is 32%, which would miss. The 31 on bare oxides and graphite were 18% off, which passes (rev-vdW-DF2 was 29% off, and misses). The 20 prefactors of desorption were 1.5 decades off, mostly too high, which only just passes, but is no better than guessing one value for all. The 16 free-energy barriers to a first reaction on metals were 26% off, mostly too low, which misses (rev-vdW-DF2 was 26% off, mostly too low, and misses). The 14 free-energy barriers to a layer's decomposition on metals were 51% off, mostly too high, which misses, and is no better than guessing one value for all (rev-vdW-DF2 was 50% off, and misses). The worst was four times too high, in a perfect layer that left its fragments no free site, and 3 more layers gave no value. The 10 chances that a precursor reacts at a collision were 4.2 decades off, too high in 8, which misses, and is no better than guessing one value for all (rev-vdW-DF2 was 4.0 decades off, too high in 8, and misses). About half of those references are our estimates from the dose that saturates a face, whereas the calculation is for its best site. The 12 chances that H₂ or CH₄ reacts at a collision with a metal were 1.6 decades off, too high in 12, which passes (rev-vdW-DF2 was 1.0 decades off, too high in 10, and passes). The 43 full layers' densities were 27% off, which misses. On metals the outcome was right for 42 of 43 molecules that react on heating, and 18 of 27 that leave whole, which misses. Another 5 of its slowest cases hadn't ended. No rate was checked for a precursor of Mo, Ru or Hf, on a native oxide, or for any precursor on a layer.", "In r²SCAN+rVV10, 39 bound states moved by 0.02 eV on average (1% of the binding), and by 0.2 eV at most. The tops of 34 fastest reactions moved by 0.11 eV (11% of the barrier): four were lower by 0.1 to 0.5 eV, and three were higher, the worst by 0.8 and 1.2 eV. Once a slower reaction's top fell by 0.5 eV, which made it the fastest. Both searches share their potentials and their rules for sites, so they can miss the same path.", "Four cases with cobalt's spin, three of them on its oxide, were repeated in VASP as r²SCAN+rVV10 single points. Of their 14 energies, 12 agree within 0.03 eV (by 1% of their mean size, on average). The other two are 0.4 and 1.1 eV higher in VASP (32% and 24%), which kept another spin in the first, and probably another electronic state in the second. Two repeats on the metal didn't finish.", "Outside the rates, energies are electronic ones, extrapolated to no smearing, with no zero-point, thermal or entropy terms and no spin–orbit coupling. They hold for this slab and coverage, and the slab's size wasn't varied for this case.", "The face is one ideal slab, without steps, defects or impurities other than any that its description names, and it carries one such molecule in each cell.", "These are calculated steps on ideal slabs, and no forecast of whether or where a film grows, even where the methods agree. A rule that we built on such steps called 22 of 50 published cases of selective deposition rightly (44%), where always saying “no selectivity” gets 25."], "binding": {"value": {"quantity": "adsorption energy, which is negative where it binds. With its sign turned it's the barrier to desorption, if none lies in the way of adsorption", "eV": {"r²SCAN+rVV10": -3.43, "optB88-vdW": -2.69, "rev-vdW-DF2": -2.77, "RPBE": -1.15}, "agreement": "The slab's 3 methods with dispersion agree on the sign, and span 0.74 eV, or 22% of r²SCAN+rVV10's value. RPBE, without dispersion, has the same sign as r²SCAN+rVV10."}, "relaxed_poses_above_the_lowest_in_r²SCAN+rVV10_eV": "0.00, 0.00, 0.12 (it reacted), 0.15 (it reacted), 0.69, 0.69, 1.00. These are the relaxations' own energies, before any search for a lower magnetic state.", "held_by": "2 bonds between its O and the face's Si, 4 bonds between its Mo and the face's Si, 1 bond between its Cl and the face's Si and 2 bonds between its O and the face's Co", "shortest_distances_Å": {"its O to the face's Si": 1.67, "its Mo to the face's Si": 2.53, "its Cl to the face's Si": 2.15}, "its_most_stretched_bond": "Mo–Cl, by 24%", "states": {"the surface alone": {"bonded_neighbours_Å": {"Si75": "Co64 2.26, Co67 2.26, Co66 2.27, Si55 2.60, Si63 2.60, Si57 2.61", "Si76": "Co68 2.26, Co71 2.27, Co67 2.27, Si59 2.60, Si55 2.60, Si58 2.61"}, "bader_charges_e": {"Si75": 0.41, "Si76": 0.41}, "work_function_eV": 5.33, "dipole_e_Å": -0.06}, "the free molecule": {"bonded_neighbours_Å": {"Mo82": "O84 1.68, O83 1.68, Cl86 2.25, Cl85 2.25", "O83": "Mo82 1.68", "O84": "Mo82 1.68"}, "bader_charges_e": {"Mo82": 2.46, "O83": -0.75, "O84": -0.75}, "homo_lumo_gap_eV": {"r²SCAN+rVV10": 4.18}}, "the bound molecule": {"bonded_neighbours_Å": {"Si75": "O83 1.67, Co66 2.12, Co67 2.36, Co64 2.46, Mo82 2.56, Si57 2.63, Si63 2.68", "Si76": "O84 1.67, Co71 2.12, Co67 2.36, Co68 2.46, Mo82 2.56, Si58 2.63, Si59 2.68", "Mo82": "O84 2.04, O83 2.04, Cl85 2.34, Cl86 2.78, Si55 2.53, Si75 2.56, Si76 2.56, Si73 2.57", "O83": "Si75 1.67, Co64 1.98, Mo82 2.04", "O84": "Si76 1.67, Co68 1.98, Mo82 2.04"}, "bader_charges_e": {"Si75": 1.18, "Si76": 1.18, "Mo82": 1.33, "O83": -1.35, "O84": -1.35, "sum over the atoms from the gas": -2.61}, "work_function_eV": 5.79, "dipole_e_Å": -0.34}}, "vibrations": {"method": "r²SCAN+rVV10, harmonic, with imaginary wavenumbers written as negative", "moving_atoms": "Cl2MoO2Si4", "zero_point_energy_less_the_reactants_eV": 0.06, "wavenumbers_per_cm": [798, 791, 501, 483, 457, 452, 412, 409, 395, 382, 374, 340, 285, 277, 267, 226, 209, 181, 179, 169, 152, 152, 145, 103, 93, 87, 71]}, "positions_Å": "Si57 3.80 4.36 12.12; Si58 5.63 7.53 12.12; Si59 3.75 10.82 12.13; Si63 0.01 4.34 12.13; Co64 0.04 6.50 13.10; Co66 1.91 3.21 12.88; Co67 3.68 6.54 13.12; Co68 1.90 9.72 13.10; Co71 5.68 9.74 12.88; Si73 -0.17 8.76 13.72; Si75 1.94 5.11 13.83; Si76 4.05 8.77 13.83; Mo82 1.93 7.55 14.60; O83 0.81 5.86 14.81; O84 2.84 9.37 14.81; Cl85 2.85 7.02 16.68; Cl86 -0.22 8.79 15.87"}, "reactions": [{"sort": "scission of its Mo–Cl bond", "equation": "MoO₂Cl₂ → MoO₂Cl* + Cl*", "reacting_bonds": {"where_the_path's_search_began": "with only the ligand brought to a Si atom bonded to three Co and three Si", "bonds_to_break": ["Mo82–Cl86"], "pairs_that_the_search_drew_together": ["Cl86–Si73"]}, "outcome": "One saddle was found on the path.", "values": [{"quantity": "barrier, from the bound molecule to the highest saddle", "eV": {"r²SCAN+rVV10": 0.15, "optB88-vdW": 0.25, "rev-vdW-DF2": 0.22, "RPBE": 0.19}, "agreement": "The slab's 3 methods with dispersion span 0.10 eV, or 67% of r²SCAN+rVV10's value."}, {"quantity": "energy of the highest saddle, from the reactants apart", "eV": {"r²SCAN+rVV10": -3.29, "optB88-vdW": -2.44, "rev-vdW-DF2": -2.55, "RPBE": -0.96}, "agreement": "The slab's 3 methods with dispersion agree on the sign, and span 0.85 eV, or 26% of r²SCAN+rVV10's value. RPBE, without dispersion, has the same sign as r²SCAN+rVV10."}, {"quantity": "reaction energy with all the products on the surface, from the reactants apart", "eV": {"r²SCAN+rVV10": -3.38, "optB88-vdW": -2.48, "rev-vdW-DF2": -2.61, "RPBE": -1.03}, "agreement": "The slab's 3 methods with dispersion agree on the sign, and span 0.90 eV, or 27% of r²SCAN+rVV10's value. RPBE, without dispersion, has the same sign as r²SCAN+rVV10."}], "notes": ["In the potential, 2 of the 13 paths that were found reached the product with no saddle."], "states": [{"state": "the path's start", "is": "a minimum", "energy_eV": -3.44, "lengths_Å": {"Mo82–Cl86": 2.8, "Cl86–Si73": 2.15}, "bonded_neighbours_Å": {"Si73": "Cl86 2.15, Co65 2.20, Co68 2.36, Co64 2.36, Mo82 2.57, Si61 2.58, Si56 2.58, Si55 2.84", "Mo82": "O83 2.04, O84 2.04, Cl85 2.34, Cl86 2.80, Si55 2.53, Si76 2.56, Si75 2.56, Si73 2.57", "Cl86": "Si73 2.15, Mo82 2.80"}, "bader_charges_e": {"Si73": 0.82, "Mo82": 1.33, "Cl86": -0.7, "sum over the atoms from the gas": -2.61}, "work_function_eV": 5.78, "dipole_e_Å": -0.34, "other_bonds_since_the_reactants": "Si55–Mo82, Co64–O83, Co68–O84, Si73–Mo82, Si75–Mo82, Si75–O83, Si76–Mo82 and Si76–O84 formed"}, {"state": "the saddle", "is": "a saddle", "energy_eV": -3.29, "lengths_Å": {"Mo82–Cl86": 3.5, "Cl86–Si73": 2.14}, "imaginary_wavenumber_per_cm": 102, "bonded_neighbours_Å": {"Si73": "Cl86 2.14, Co65 2.23, Co64 2.30, Co68 2.30, Mo82 2.54, Si56 2.57, Si61 2.57, Si55 2.77", "Mo82": "O83 2.04, O84 2.05, Cl85 2.31, Si73 2.54, Si55 2.55, Si75 2.57, Si76 2.57", "Cl86": "Si73 2.14"}, "bader_charges_e": {"Si73": 0.8, "Mo82": 1.28, "Cl86": -0.7, "sum over the atoms from the gas": -2.64}, "work_function_eV": 5.68, "dipole_e_Å": -0.27, "other_bonds_since_the_reactants": "Si55–Mo82, Co64–O83, Co68–O84, Si75–Mo82, Si75–O83, Si76–Mo82 and Si76–O84 formed"}, {"state": "the path's end", "is": "a minimum", "energy_eV": -3.38, "lengths_Å": {"Mo82–Cl86": 3.75, "Cl86–Si73": 2.19}, "bonded_neighbours_Å": {"Si73": "Cl86 2.19, Co65 2.22, Co64 2.27, Co68 2.27, Mo82 2.51, Si56 2.57, Si61 2.57, Si55 2.72", "Mo82": "O83 2.05, O84 2.05, Cl85 2.30, Si73 2.51, Si55 2.56, Si75 2.57, Si76 2.57", "Cl86": "Si73 2.19, Co65 2.41"}, "bader_charges_e": {"Si73": 0.74, "Mo82": 1.28, "Cl86": -0.65, "sum over the atoms from the gas": -2.59}, "work_function_eV": 5.58, "dipole_e_Å": -0.2, "other_bonds_since_the_reactants": "Si55–Mo82, Co64–O83, Co65–Cl86, Co68–O84, Si73–Mo82, Si75–Mo82, Si75–O83, Si76–Mo82 and 1 more formed"}], "vibrations_at_its_top": {"method": "r²SCAN+rVV10, harmonic, with imaginary wavenumbers written as negative", "moving_atoms": "Cl2CoMoO2Si5", "zero_point_energy_less_the_reactants_eV": 0.06, "wavenumbers_per_cm": [802, 796, 496, 477, 466, 448, 416, 414, 409, 382, 368, 363, 350, 317, 312, 299, 295, 277, 255, 250, 228, 212, 185, 176, 172, 160, 156, 145, 115, 99, 82, 49, -93]}, "positions_Å": {"the saddle": "Si55 1.87 7.59 12.07; Co64 0.04 6.49 13.12; Co68 1.91 9.72 13.12; Si73 -0.09 8.72 13.66; Si75 1.92 5.12 13.77; Si76 4.04 8.78 13.77; Mo82 1.95 7.54 14.61; O83 0.84 5.83 14.83; O84 2.88 9.35 14.83; Cl85 2.63 7.14 16.78; Cl86 -0.98 9.23 15.53", "the path's end": "Si55 1.88 7.58 12.06; Co64 0.03 6.49 13.12; Co65 -1.90 9.76 13.03; Co68 1.91 9.73 13.12; Si73 -0.05 8.69 13.62; Si75 1.93 5.12 13.75; Si76 4.03 8.77 13.75; Mo82 1.94 7.54 14.62; O83 0.85 5.82 14.82; O84 2.89 9.35 14.82; Cl85 2.54 7.20 16.81; Cl86 -1.24 9.38 15.32"}}, {"sort": "scission of its Mo–O bond", "equation": "MoO₂Cl₂ → MoOCl₂* + O*", "reacting_bonds": {"where_the_path's_search_began": "with the molecule's Mo brought to a Si atom bonded to three Co and three Si, and its O to a Si atom bonded to three Co and three Si", "bonds_to_break": ["Mo82–O83"], "pairs_that_the_search_drew_together": ["Mo82–Si73", "O83–Si75"]}, "outcome": "One saddle was found on the path.", "values": [{"quantity": "barrier, from the bound molecule to the highest saddle", "eV": {"r²SCAN+rVV10": 0.97, "optB88-vdW": 0.75, "rev-vdW-DF2": 0.79, "RPBE": 0.78}, "agreement": "The slab's 3 methods with dispersion span 0.22 eV, or 23% of r²SCAN+rVV10's value."}, {"quantity": "energy of the highest saddle, from the reactants apart", "eV": {"r²SCAN+rVV10": -2.46, "optB88-vdW": -1.94, "rev-vdW-DF2": -1.98, "RPBE": -0.37}, "agreement": "The slab's 3 methods with dispersion agree on the sign, and span 0.52 eV, or 21% of r²SCAN+rVV10's value. RPBE, without dispersion, has the same sign as r²SCAN+rVV10."}, {"quantity": "reaction energy with all the products on the surface, from the reactants apart", "eV": {"r²SCAN+rVV10": -2.94, "optB88-vdW": -2.16, "rev-vdW-DF2": -2.23, "RPBE": -0.66}, "agreement": "The slab's 3 methods with dispersion agree on the sign, and span 0.78 eV, or 27% of r²SCAN+rVV10's value. RPBE, without dispersion, has the same sign as r²SCAN+rVV10."}], "states": [{"state": "the saddle", "is": "a saddle", "energy_eV": -2.46, "lengths_Å": {"Mo82–Si73": 2.49, "O83–Si75": 2.03}, "imaginary_wavenumber_per_cm": 200, "bonded_neighbours_Å": {"Si73": "Co65 2.18, Co68 2.31, Co64 2.36, Cl86 2.18, Si56 2.49, Si61 2.56, Si55 2.89, Mo82 2.49", "Si75": "O83 2.03, Co66 2.15, Co64 2.35, Co67 2.58, Mo82 2.43, Si63 2.61, Si57 2.83", "Mo82": "O84 2.04, O83 2.46, Cl85 2.32, Cl86 2.63, Si75 2.43, Si73 2.49, Si55 2.60, Si76 2.75", "O83": "Si81 1.79, Si75 2.03, Co64 1.95, Mo82 2.46"}, "bader_charges_e": {"Si73": 0.78, "Si75": 0.74, "Mo82": 1.2, "O83": -1.41, "sum over the atoms from the gas": -2.75}, "work_function_eV": 5.66, "dipole_e_Å": -0.27, "other_bonds_since_the_reactants": "Si55–Mo82, Co64–O83, Co68–O84, Si73–Cl86, Si76–Mo82, Si76–O84 and Si81–O83 formed"}, {"state": "the path's end", "is": "a minimum", "energy_eV": -2.94, "lengths_Å": {"Mo82–Si73": 2.52, "O83–Si75": 3.09}, "bonded_neighbours_Å": {"Si73": "Cl86 2.17, Co65 2.18, Co68 2.32, Co64 2.37, Mo82 2.52, Si56 2.52, Si61 2.62, Si55 2.87", "Si75": "Co66 2.17, Co67 2.27, Co64 2.39, Mo82 2.45, Si57 2.52, Si63 2.70, Si55 2.76", "Mo82": "O84 2.02, Cl85 2.29, Cl86 2.65, Si75 2.45, Si73 2.52, Si55 2.63, Si76 2.76", "O83": "Si81 1.62, Co64 1.96"}, "bader_charges_e": {"Si73": 0.83, "Si75": 0.4, "Mo82": 1.24, "O83": -1.38, "sum over the atoms from the gas": -2.66}, "work_function_eV": 5.64, "dipole_e_Å": -0.26, "other_bonds_since_the_reactants": "Si55–Mo82, Co64–O83, Co68–O84, Si73–Cl86, Si75–Mo82, Si76–Mo82, Si76–O84 and Si81–O83 formed"}]}], "rates": {"about": "Rates are by transition-state theory, from each named method's energies on r²SCAN+rVV10's structures, with a value for each temperature. The spread is the range of the methods' logarithms. rev-vdW-DF2 and optB88-vdW are close kin, so their agreement shows little. Gases are ideal, with their translation, rigid rotation, symmetry number and spin. Calculated vibrations are r²SCAN+rVV10's harmonic ones, of the whole molecule and of the surface's light atoms that it engages. A small imaginary one counts as real, and any under 50 cm⁻¹ is raised to that. Estimated vibrations come from a rule of ours, which turns a gas's rigid motions into soft vibrations and is fitted to calculated ones, so their prefactors are only typical ones. On 919 calculated states, most of them outside that fit, it misses the free energy's thermal part by 12% on average (about 13-fold in a rate at 280 °C), and by far more with bulky ligands, so it's shifted to match a like calculated state where there is one. Every site is taken to cover 0.2 nm², to match the calculated one, to ignore its neighbours and to trap each molecule that strikes it while it's empty. Desorption follows from that by detailed balance. “At once” marks a constant over kT/h, about 10¹³ s⁻¹, where this theory fails and no spread is given. A reaction's rate is how fast an unreacted site is converted for good, if that were its only reaction. A product can fall back until its by-product leaves, or until a further step uses it up, which is assumed to take a second. Only the time that a site spends unreacted is counted, so a rate can exceed that step's. The rate includes the wait for a molecule, so it can't exceed the collisions, and methods that all reach that limit may still differ on the barrier. Tunnelling, other conformers and a weakly bound molecule's free gliding are left out, so the spread isn't the whole error. These are single steps on an ideal face, and not rates of growth.", "celsius": [150, 250, 350, 450], "gas_pressure_Pa": 10, "log10_collisions_with_a_site_per_second": [4.3, 4.2, 4.2, 4.1], "the_whole_molecule": {"vibrations": "calculated", "entropy_of_adsorption_J_per_mol_K_at_250_C_and_1_bar": -209, "desorption": {"log10_prefactor_per_second_at_250_C": 18.9, "arrhenius_activation_energy_eV_at_250_C": {"r²SCAN+rVV10": 3.32, "rev-vdW-DF2": 2.65, "optB88-vdW": 2.58}, "log10_rate_constant_per_second": {"r²SCAN+rVV10": [-20.7, -13.1, -8.0, -4.3], "rev-vdW-DF2": [-12.7, -6.7, -2.6, 0.4], "optB88-vdW": [-11.9, -6.0, -2.0, 0.9], "spread": [8.8, 7.1, 6.0, 5.2]}}, "log10_share_of_sites_taken_if_it_did_not_react": {"r²SCAN+rVV10": [0.0, 0.0, 0.0, 0.0], "rev-vdW-DF2": [0.0, 0.0, 0.0, 0.0], "optB88-vdW": [0.0, 0.0, 0.0, 0.0], "spread": [0.0, 0.0, 0.0, 0.0]}}, "reactions": [{"equation": "MoO₂Cl₂ → MoO₂Cl* + Cl*", "note": "By r²SCAN+rVV10 at 150 °C its product mostly falls back, so its rate rests on the assumed further step, and would be higher if that is quicker, as when its parts move apart on the metal or one of them desorbs.", "vibrations": "calculated", "over_its_transition_state_from_the_bound_molecule": {"log10_prefactor_per_second_at_250_C": 12.6, "arrhenius_activation_energy_eV_at_250_C": {"r²SCAN+rVV10": 0.15, "rev-vdW-DF2": 0.22, "optB88-vdW": 0.25}, "log10_rate_constant_per_second": {"r²SCAN+rVV10": [10.8, 11.2, 11.4, 11.6], "rev-vdW-DF2": [10.0, 10.5, 10.8, 11.1], "optB88-vdW": [9.6, 10.2, 10.6, 10.9], "spread": [1.2, 1.0, 0.8, 0.7]}}, "log10_reverse_rate_constant_per_second": {"r²SCAN+rVV10": [11.6, 11.9, 12.0, 12.1], "rev-vdW-DF2": [12.0, 12.2, 12.3, 12.3], "optB88-vdW": [12.3, 12.4, 12.5, 12.5], "spread": [0.7, 0.5, 0.5, 0.4]}, "log10_rate_of_first_reaching_its_product_per_site_per_second": {"r²SCAN+rVV10": [4.3, 4.2, 4.2, 4.1], "rev-vdW-DF2": [4.3, 4.2, 4.2, 4.1], "optB88-vdW": [4.3, 4.2, 4.2, 4.1], "spread": [0.0, 0.0, 0.0, 0.0]}, "log10_rate_per_site_per_second_if_it_were_the_only_reaction": {"r²SCAN+rVV10": [-0.8, -0.7, -0.6, -0.6], "rev-vdW-DF2": [-2.0, -1.7, -1.4, -1.3], "optB88-vdW": [-2.7, -2.2, -1.9, -1.7], "spread": [1.9, 1.5, 1.3, 1.1]}}, {"equation": "MoO₂Cl₂ → MoOCl₂* + O*", "note": "By r²SCAN+rVV10 at 150 °C its product mostly falls back, so its rate rests on the assumed further step, and would be higher if that is quicker, as when its parts move apart on the metal or one of them desorbs.", "vibrations": "calculated and estimated", "over_its_transition_state_from_the_bound_molecule": {"log10_prefactor_per_second_at_250_C": 12.6, "log10_rate_constant_per_second": {"r²SCAN+rVV10": [1.0, 3.2, 4.7, 5.8], "rev-vdW-DF2": [3.2, 5.0, 6.2, 7.1], "optB88-vdW": [3.7, 5.4, 6.5, 7.4], "spread": [2.7, 2.2, 1.8, 1.6]}}, "log10_rate_per_site_per_second_if_it_were_the_only_reaction": {"r²SCAN+rVV10": [-6.1, -5.0, -4.2, -3.6], "rev-vdW-DF2": [-6.6, -5.4, -4.6, -4.0], "optB88-vdW": [-6.5, -5.3, -4.5, -3.9], "spread": [0.5, 0.4, 0.4, 0.4]}}]}, "run_times": ["placing of the adsorbate's starts, by geometry alone: 3 s on 4 vCPUs (AMD EPYC).", "relaxations with a learned potential, and not DFT, 2 runs (86 atoms): 1 to 25 s each on one shared H100.", "anneals by molecular dynamics, and relaxations with a learned potential, and not DFT, 3 runs (86 atoms): 19 to 60 s each on one shared H100.", "search for poses with the learned potential PET-MAD-S 1.6.0 and D3 (86 atoms): 1,284 s on 16 vCPUs (AMD EPYC).", "r²SCAN+rVV10 relaxation in our DFT code, with the learned potential PET-MAD choosing the steps, 8 runs (81 to 86 atoms): 72 to 1,257 s each on 16 vCPUs (AMD EPYC, Intel Xeon).", "r²SCAN+rVV10 single point in our DFT code, with a search for lower electronic states, 8 runs (81 to 86 atoms): 429 to 1,108 s each on 16 vCPUs (AMD EPYC, Intel Xeon).", "r²SCAN+rVV10 relaxation of a molecule in our DFT code, with the learned potential PET-MAD choosing the steps (5 atoms): 22 s on 8 vCPUs (AMD EPYC).", "r²SCAN+rVV10 single point of a molecule in our DFT code, with a search for lower electronic states (5 atoms): 33 s on 8 vCPUs (AMD EPYC).", "search for the step's paths with the learned potential PET-MAD and D3(BJ), 2 runs (86 atoms): 3,136 to 3,809 s each on 16 vCPUs (AMD EPYC, Intel Xeon).", "r²SCAN+rVV10 search for saddles and their ends in our DFT code, with the learned potential PET-MAD choosing the steps, 2 runs (86 atoms): 976 to 1,515 s each on 32 vCPUs (AMD EPYC, Intel Xeon).", "rev-vdW-DF2 single point of a molecule in our DFT code, with a search for lower electronic states (5 atoms): 16 s on 8 vCPUs (AMD EPYC).", "optB88-vdW single point of a molecule in our DFT code, with a search for lower electronic states (5 atoms): 15 s on 8 vCPUs (AMD EPYC).", "RPBE single point of a molecule in our DFT code, with a search for lower electronic states (5 atoms): 9 s on 8 vCPUs (AMD EPYC).", "rev-vdW-DF2 single point in our DFT code, with a search for lower electronic states, 2 runs (81 to 86 atoms): 157 to 318 s each on 16 vCPUs (AMD EPYC, Intel Xeon).", "optB88-vdW single point in our DFT code, with a search for lower electronic states, 2 runs (81 to 86 atoms): 343 to 359 s each on 16 vCPUs (Intel Xeon).", "RPBE single point in our DFT code, with a search for lower electronic states, 2 runs (81 to 86 atoms): 312 to 507 s each on 16 vCPUs (Intel Xeon).", "rev-vdW-DF2 single points on 3 structures in our DFT code, with a search for lower electronic states, 2 runs (86 atoms): 1,299 to 1,833 s each on 16 vCPUs (Intel Xeon).", "optB88-vdW single points on 3 structures in our DFT code, with a search for lower electronic states, 2 runs (86 atoms): 658 to 1,382 s each on 16 vCPUs (AMD EPYC, Intel Xeon).", "RPBE single points on 3 structures in our DFT code, with a search for lower electronic states, 2 runs (86 atoms): 546 to 696 s each on 16 vCPUs (AMD EPYC).", "r²SCAN+rVV10 force constants by finite differences in our DFT code, 5 runs (81 to 86 atoms): 1,572 to 2,451 s each on 16 vCPUs (AMD EPYC, Intel Xeon).", "r²SCAN+rVV10 force constants by finite differences in our DFT code (5 atoms): 143 s on 8 vCPUs (AMD EPYC)."]}